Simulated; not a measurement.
{"formula": "La2WO6", "space_group": "P2_12_12_1", "property": "band gap", "method": {"name": "HSE06, without phonons or spin–orbit coupling, but for the values that name the coupling", "program": "dft"}, "notes": ["HSE06's band edges were sought on its k-mesh, at points where the ground state's bands lie at or near their edges, and where its own levels pointed to a narrower gap. So a place that symmetry doesn't fix is usually taken from those bands, and is only rough.", "The change that spin–orbit coupling makes to the gap is from HSE06 made self-consistent with it.", "Coordinates of k are in the reciprocal axes of the conventional cell."], "caution": "The crystal's structure or ground state is in some doubt; see the notes after the results.", "values": {"band_gap_eV": 4.77, "gap_type": "indirect", "valence_top_at": "near k = (0.3, 0, 0)", "conduction_bottom_at": "near k = (0, 0, 0.33)", "least_direct_gap_eV": 4.81, "least_direct_gap_at": "near k = (0.03, 0.07, 0.26)", "band_gap_with_spin_orbit_eV": 4.67, "least_direct_gap_with_spin_orbit_eV": 4.73}, "structure": {"cell": {"a": 7.517, "b": 10.39, "c": 12.809}, "sites": [["La", "4a", 0.02, 0.2229, 0.4131], ["La", "4a", 0.0676, 0.0844, 0.9154], ["La", "4a", 0.2367, 0.0476, 0.1739], ["La", "4a", 0.2387, 0.5544, 0.3657], ["W", "4a", 0.0353, 0.3778, 0.1308], ["W", "4a", 0.051, 0.7287, 0.819], ["O", "4a", 0.0011, 0.2928, 0.8162], ["O", "4a", 0.0227, 0.5576, 0.7701], ["O", "4a", 0.0256, 0.2033, 0.081], ["O", "4a", 0.0286, 0.9433, 0.0704], ["O", "4a", 0.0496, 0.5451, 0.2069], ["O", "4a", 0.0986, 0.9474, 0.4814], ["O", "4a", 0.1514, 0.2485, 0.6107], ["O", "4a", 0.1746, 0.6571, 0.9351], ["O", "4a", 0.1747, 0.3042, 0.2485], ["O", "4a", 0.1768, 0.8821, 0.8505], ["O", "4a", 0.1788, 0.8518, 0.2943], ["O", "4a", 0.2509, 0.5897, 0.5556]], "relaxed_in": "r²SCAN", "starting_structure": "a calculated one from the Materials Project"}, "ground_state": {"method": "r²SCAN", "program": "dft", "energy_above_hull_meV_per_atom": 7, "band_gap_eV": 3.72, "band_gap_with_spin_orbit_eV": 3.63, "magnetic_order": "none"}, "notes_on_the_results": {"notes": ["At their nearest, the two edges' k-points lie 0.30 Å⁻¹ apart.", "The remaining notes are on the crystal's structure and ground state.", "The crystal lies 7 meV per atom above another structure of this formula, one from the Materials Project in space group P2_12_12_1 too but with its atoms arranged differently."], "on_the_method": {"known_error": "In our tests on 35 oxides of early transition metals to which it gave over 4 eV, HSE06's gap was always wider than the measured one, mostly an edge of absorption, by 1.0 eV on average."}}, "run_times": {"this_property": ["HSE06 single point with band energies, 2 runs (72 atoms, 4 k-points): 2.5 min (bands at 4 k-points) and 3.8 min (bands at 9 k-points) on 32 vCPUs.", "HSE06+SOC single point with band energies (72 atoms, 4 k-points, bands at 4 k-points): 41 min on 16 vCPUs (AMD EPYC).", "Together these used 14 vCPU-hours."]}}